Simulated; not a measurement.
{"formula": "AgCuIn2Te4", "space_group": "I-4", "property": "lattice thermal conductivity", "of": {"temperature_K": 300}, "method": {"name": "the phonons' Boltzmann equation with three-phonon, four-phonon and isotope scattering, and wave-like tunnelling between branches, on forces from r²SCAN+rVV10", "program": "The DFT code, phono3py 4.13 and FourPhonon 1.3, with our own scripts for the force constants", "known_error": "In our test of r²SCAN near 300 K on 44 crystals that are bonded in three dimensions, it lay typically 13% above single crystals' measured values and 50% above polycrystals', and one in ten was off by a factor of 2."}, "notes": ["Ag and Cu are ordered here on sites with like surroundings, over which a real sample may mix them at random. The conductivity is the ordered model's. Scattering by disorder is left out, so the disordered alloy's may be several times lower, above all where it mixes unlike masses.", "The conductivity is a mean over directions, for the perfect lattice as it is at 0 K, whether or not that survives to this temperature.", "The force constants were fitted to the forces in 178 randomly displaced supercells, with Born charges found by perturbation theory with r²SCAN.", "The strongest bonds set the cubic forces' share, which says little of a loosely held atom.", "The carriers' medians are weighted by the heat that each mode carries, and that of the free path needn't be the product of the other two. These medians follow whichever modes still carry the heat, so more scattering can raise them.", "Branches are counted from the lowest at each wavevector.", "The phonons' mesh has 1,210 wavevectors, and a listed mode's share of the heat is that of all its equivalent wavevectors together. The modes nearest Γ also stand for the longer waves that the mesh misses, so their shares, and those of the lowest frequencies, depend on the mesh. The four-phonon rates are sampled at random, so the lifetime and share of a mode that is scattered mostly that way can be far off.", "Tunnelling between branches is in the conductivity, and is left out of the shares of the heat and of the medians.", "The grains' walls are taken to scatter every phonon. The values by axis within one grain have the bulk crystal's tunnelling.", "An element's sites are numbered in the order in which the structure lists them.", "Wavevectors q are in the reciprocal axes of the conventional cell.", "The values leave out spin–orbit coupling.", "The remaining notes are on the crystal's structure and ground state.", "The ground state's two gaps alone don't show whether spin–orbit coupling has inverted the bands.", "r²SCAN+rVV10 puts Cu's and Ag's filled d levels too high, so such a compound's gap is typically 0.6 to 1.1 eV too narrow, and can close.", "With spin–orbit coupling a gap in r²SCAN+rVV10 is usually too narrow, unless the bands are inverted, so it needn't be nearer the real one than the gap without."], "structure": {"cell": {"a": 6.316, "c": 12.662}, "sites": [["Ag", "2a", 0, 0, 0], ["Cu", "2c", 0, 0.5, 0.25], ["In", "2b", 0, 0, 0.5], ["In", "2d", 0, 0.5, 0.75], ["Te", "8g", 0.2304, 0.2637, 0.1308]], "relaxed_in": "r²SCAN+rVV10", "starting_structure": "a calculated one from the Materials Project"}, "values": {"conductivity_W_per_m_K": 3.1, "conductivity_by_axis_W_per_m_K": {"a": 3.1, "b": 3.1, "c": 2.9}, "isotopically_pure_conductivity_W_per_m_K": 3.1, "conductivity_in_100_nm_grains_W_per_m_K": 1.6, "conductivity_by_axis_within_one_100_nm_grain_W_per_m_K": {"a": 1.6, "b": 1.6, "c": 1.4}, "frequency_below_which_heat_is_carried_in_100_nm_grains_cm-1": {"50%": 32, "90%": 77}, "percent_of_heat_by_the_lowest_three_branches_in_100_nm_grains": 58, "lattice_thermal_diffusivity_mm2_per_s": 2.4, "isochoric_heat_capacity_MJ_per_m3_K": 1.28, "heat_carriers": {"median_free_path_nm": 110, "median_speed_km_per_s": 1.7, "median_lifetime_ps": 53, "percent_of_heat_capacity_that_carries_half_the_heat": 0.51}, "frequency_below_which_heat_is_carried_cm-1": {"50%": 22, "90%": 58}, "percent_of_heat_by_frequency_cm-1": {"0 to 10": 18, "10 to 20": 29, "20 to 30": 22, "30 to 40": 11, "40 to 50": 7, "50 to 60": 4, "60 to 70": 3, "70 to 80": 3, "over 80": 4}, "percent_of_heat_by_branch": {"1": 33, "2": 28, "3": 17, "4": 2, "5": 4, "6": 3, "7 to 24": 14}, "modes_that_carry_the_most_heat": [{"branch": 3, "at": "q = (1/11, 0, 0)", "equivalent_wavevectors": 4, "frequency_cm-1": 15, "speed_km_per_s": 3.2, "lifetime_ps": 140, "percent_of_heat": 4.8}, {"branch": 2, "at": "q = (1/11, 0, 0)", "equivalent_wavevectors": 4, "frequency_cm-1": 9, "speed_km_per_s": 1.9, "lifetime_ps": 390, "percent_of_heat": 4.5}, {"branch": 1, "at": "q = (1/11, 0, 0)", "equivalent_wavevectors": 4, "frequency_cm-1": 9, "speed_km_per_s": 1.8, "lifetime_ps": 400, "percent_of_heat": 4.2}, {"branch": 2, "at": "q = (1/11, 0, 1/5)", "equivalent_wavevectors": 8, "frequency_cm-1": 14, "speed_km_per_s": 1.9, "lifetime_ps": 160, "percent_of_heat": 3.4}, {"branch": 3, "at": "q = (1/11, 0, 1/5)", "equivalent_wavevectors": 8, "frequency_cm-1": 25, "speed_km_per_s": 3.3, "lifetime_ps": 51, "percent_of_heat": 3.2}, {"branch": 1, "at": "q = (1/11, 0, 1/5)", "equivalent_wavevectors": 8, "frequency_cm-1": 9, "speed_km_per_s": 1.3, "lifetime_ps": 330, "percent_of_heat": 3.2}, {"branch": 3, "at": "q = (0, 0, 1/5)", "equivalent_wavevectors": 2, "frequency_cm-1": 17, "speed_km_per_s": 3.2, "lifetime_ps": 130, "percent_of_heat": 2.4}, {"branch": 2, "at": "q = (0, 0, 1/5)", "equivalent_wavevectors": 2, "frequency_cm-1": 10, "speed_km_per_s": 1.8, "lifetime_ps": 350, "percent_of_heat": 2.2}], "heat_capacity_weighted_anharmonic_linewidth_percent_of_frequency": 2.4, "cubic_forces_at_classical_thermal_displacements_percent_of_harmonic": 23, "four_phonon_percent_of_heat_carrying_phonons_scattering": 23, "tunnelling_percent_of_conductivity": 3}, "ground_state": {"method": "r²SCAN+rVV10", "program": "dft", "energy_above_hull_meV_per_atom": 3, "magnetic_order": "none"}, "notes_on_the_results": {"notes": ["The conductivity would be 32% higher without four-phonon scattering, and 1% lower in the relaxation-time approximation.", "Our own correction for the longest sound waves, which phono3py's mesh samples poorly, gives 15% of the conductivity.", "Tunnelling isn't calculated again for the mean values without four-phonon scattering, with one isotope of each element and in grains, but is held at 0.09 W/(m K).", "By the fitted force constants, the lowest optical mode at Γ is 37 cm⁻¹, moving the atoms mostly perpendicular to c, with 43% of its kinetic energy on Te, 31% on Ag, 16% on In (13% on In2) and 10% on Cu; and the lowest mode of the waves that double the cell, at q = (1/2, 1/2, 0), is 29 cm⁻¹, moving the atoms mostly perpendicular to c, with 47% of its kinetic energy on Te, 33% on Ag and 16% on In (14% on In1). Under 40 cm⁻¹ the fit can be off by tens of cm⁻¹, and can hide a weak instability.", "A separate calculation of its harmonic spectrum, by frozen waves, found no imaginary mode at its own wavevectors."]}, "run_times": {"this_property": ["Drawing of randomly displaced supercells: 1 s on 4 vCPUs (Intel Xeon).", "r²SCAN+rVV10 single point, 182 runs: from 12 s (24 atoms, 16 k-points) to 2.7 min (40 atoms, 60 k-points) on 16 vCPUs, summing to 83 min.", "r²SCAN DFPT permittivity and Born charges with their ground state (8 atoms, 144 k-points, further k-points of its own for the field's response): 2.1 min on 16 vCPUs (AMD EPYC).", "phono3py and FourPhonon, phonon Boltzmann transport with three-phonon scattering and randomly sampled four-phonon processes, after a fit of force constants to given forces (8 atoms, 1,210 three-phonon q-points): 3.9 min on 16 vCPUs (AMD EPYC).", "Together these used 24 vCPU-hours."]}}